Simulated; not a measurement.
{"formula": "Mg3N2", "space_group": "R-3c", "property": "surface energy and band edges", "of": {"face": "(1 0 -1 1)", "termination": "Mg, with N at 0.43 Å, Mg at 0.89 Å and N at 1.36 Å beneath it as cut"}, "method": {"name": "r²SCAN on a slab, with HSE06 for the band edges that are marked so", "program": "dft", "known_error": "In our tests on ten faces, ionisation energies were on average 0.4 eV off in HSE06 and 0.8 in r²SCAN, and up to 1.1 and 1.7 too low (MgO), and seven faces' affinities 0.3 and 0.4 eV off on average, and up to 0.9 and 1.2; the surface energy is untested."}, "notes": ["The band edges are the crystal's own, and leave out the face's states in the gap.", "The cut breaks 22.3 Mg–N (2.09 to 2.20 Å) bonds per nm², for the two new faces together.", "The slab is bare and stoichiometric. A learned potential (PET-OMat) chose its cut and starting positions, from which r²SCAN relaxed it, with its middle held. A reconstruction may have been missed.", "The remaining notes are on the crystal's structure and ground state.", "The gap in r²SCAN is typically 20 to 30% too narrow, by our tests."], "caution": "The crystal's structure or ground state is in some doubt; see the notes after the results.", "structure": {"cell": {"a": 5.386, "c": 14.277}, "sites": [["Mg", "18e", 0.2988, 0, 0.25], ["N", "12c", 0, 0, 0.1449]], "relaxed_in": "r²SCAN", "starting_structure": "a calculated one from the Alexandria database", "slab": {"atoms": 50, "thickness_A": 22.2, "surface_cell": {"a": 5.39, "b": 5.68, "gamma": 118.3}}}, "values": {"surface_energy_J_per_m2": 2.11, "ionisation_energy_eV": 4.07, "electron_affinity_eV": 2.25, "ionisation_energy_hse06_eV": 4.34, "electron_affinity_hse06_eV": 2.03, "gap_at_face_eV": 1.01, "filled_surface_states_above_valence_top_eV": 0.1, "empty_surface_states_below_conduction_bottom_eV": 0.71, "tensile_surface_stress_averaged_over_directions_N_per_m": -0.7, "outer_atoms_move_out_from_slab_middle_A": {"Mg": -0.18}}, "ground_state": {"method": "r²SCAN", "program": "dft", "energy_above_hull_meV_per_atom": 56, "magnetic_order": "none"}, "notes_on_the_results": {"notes": ["Another cut of this face gives 2.08 J/m².", "The remaining notes are on the crystal's structure and ground state.", "The crystal lies 56 meV per atom above another structure of this formula, one from the Materials Project in space group Ia-3."]}, "run_times": {"this_property": ["The learned potential PET-OMat, first guess at the structure, which DFT may not use (10 atoms): 9 s on 4 vCPUs (Intel Xeon).", "The learned potential PET-OMat, screening and relaxations of candidate slabs, 3 runs (at most 128 atoms): from 63 s (1 face) to 4.0 min (13 faces) on 16 vCPUs, summing to 6.2 min.", "r²SCAN relaxation in a fixed cell, 8 runs (cell with vacuum): from 8 s (30 atoms, 9 k-points, 4 steps) to 64 s (100 atoms, 15 k-points, 4 steps) on 16 vCPUs (AMD EPYC), summing to 2.8 min.", "r²SCAN single point, 9 runs: from 7 s (10 atoms, 96 k-points) to 25 s (20 atoms, 144 k-points) on 4 vCPUs (AMD EPYC), summing to 2.0 min.", "r²SCAN single point, 7 runs (cell with vacuum): from 7 s (50 atoms, 16 k-points) to 58 s (100 atoms, 18 k-points) on 16 vCPUs (AMD EPYC), summing to 2.5 min.", "r²SCAN single point with band energies, 4 runs (cell with vacuum): from 16 s (50 atoms, 16 k-points, bands at 14 k-points) to 1.8 min (100 atoms, 18 k-points, bands at 18 k-points) on 16 vCPUs (AMD EPYC), summing to 3.4 min.", "r²SCAN single point with band energies, 2 runs (10 atoms, bands at 1 k-point): 5 s (108 k-points) and 6 s (4×4×4 k-mesh) on 4 vCPUs (AMD EPYC).", "HSE06 single point with band energies (10 atoms, 108 k-points, bands at 2 k-points): 15 s on 16 vCPUs (AMD EPYC).", "HSE06 single point, 4 runs (cell with vacuum): from 21 s (30 atoms, 9 k-points) to 97 s (60 atoms, 6 k-points) on 16 vCPUs (AMD EPYC), summing to 2.8 min.", "Together these used 4.9 vCPU-hours.", "These runs were for 4 cuts of its faces together."]}}